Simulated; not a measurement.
{"material": "Fd-3m LaRh₂(111) on P6₃/mmc La(0001)", "family": "joints between two conductors", "design": {"substrate": "La", "film": "LaRh2", "fit": 1}, "method": "One abrupt interface between two stoichiometric slabs in vacuum, at 0 K, with the film strained to the substrate. Indices are on the axes of each space group's standard setting. Each crystal was relaxed beforehand in r²SCAN+rVV10 in VASP. The learned potential PET-MAD ranked its faces and endings, and with D3 chose the arrangement, and but for magnetic metals and some other magnets set the film's thinning and inner displacements and each slab's far face, which DFT holds as they are. r²SCAN+rVV10 in our DFT code (PAW, 480 eV, dipole correction) relaxed up to 6 Å on each side of the interface, and the same atoms of each slab alone, for up to three pairs of endings. The values are those of the pair with the highest work of separation less the cost of its two cuts, which is the potential's less what the bare slabs gain in DFT.", "check_against_measurements": {"summary": "The works were compared with published values for 30 pairs. The 6 pairs of solid elements, whose values rest on estimated surface energies, were 0.27 J/m² off (root mean square), but the 24 of a metal on a carbide, nitride or boride, mostly measured as liquid drops and then raised by 28% (the median by which the solid metals' calculated surface energies exceed their liquids' measured surface tensions), were 1.3 J/m² too high on average, and their differences hardly beat predicting none (1.15 against 1.26 J/m²). The work functions of 41 faces, nearly all of elements, were 0.31 eV off, and 0.11 eV too low on average. Works between other compounds, and the distance, are unchecked. About a fifth of the library was added after this comparison: most of its magnets, ordered alloys and semimetals, every crystal of over 24 atoms, and those with Pr, Nd or a noble gas.", "properties": {"work of separation": {"bar": "missed, with an error in a change of 1.18 J/m², against a bar of 0.45 and 1.44 for predicting no change", "least_change_taken_as_resolved": "1.45 J/m²"}, "contact potential": {"bar": "missed, with an error in a change of 0.41 eV, against a bar of 0.30 and 0.82 for predicting no change", "least_change_taken_as_resolved": "0.45 eV"}}}, "warnings": ["Nothing tests how far the two crystals would react in time, or whether this interface could be grown. Other faces, endings or oxygen contents can give very different values."], "caution": "Some of these results are doubtful; see the notes after them.", "substrate": {"formula": "La", "space_group": "P6_3/mmc", "lattice_lengths_A": [3.75, 3.75, 11.956], "face": "(0001)", "cells_in_the_ending": 1, "outer_planes_before_relaxing": "La, La at 3.0 Å", "bare_work_function_eV": 3.36}, "film": {"formula": "LaRh2", "space_group": "Fd-3m", "lattice_lengths_A": [7.628, 7.628, 7.628], "face": "(111)", "cells_in_the_ending": 1, "outer_planes_before_relaxing": "Rh, La at 0.6 Å, Rh₃ at 2.2 Å", "on_the_relaxed_bare_face": "each element's outermost atom lies at a depth of 0.0 Å for Rh and 0.2 Å for La", "note": "The lattice lengths are the unstrained crystal's, and the bare levels the strained film's.", "bare_work_function_eV": 2.96}, "fit": "4 cells of LaRh₂(111) on 9 of La(0001), with [1-10] along [11-20], in 109.6 Å² and 108 atoms; the film is strained by +4.3% and +4.3% in the plane and −3.8% along its normal", "values": {"work_of_separation_J_per_m2": 3.08, "shortest_distance_across_A": 2.38, "contact_potential_eV": -0.41}, "standard_errors": {}, "definitions": {"work_of_separation_J_per_m2": "The energy to part the interface into two relaxed slabs, with the film still strained.", "shortest_distance_across_A": "The shortest distance between an atom of the substrate and one of the film.", "contact_potential_eV": "The film's work function less the substrate's, on the bare faces that join."}, "search": ["the learned potential PET-MAD, with D3's dispersion, relaxed 32 placings of 2 pairs of endings, and has a work of separation of 3.11 J/m² for this one", "La ends, before relaxing and in one cell of its face, in La, La at 3.0 Å", "LaRh₂ ends, before relaxing and in one cell of its face, in Rh, La at 0.6 Å, Rh₃ at 2.2 Å"], "other_endings": ["in the same DFT with LaRh₂ ending in La, Rh₃ at 1.7 Å, which ranks 1.06 J/m² behind: contact potential −1.35 eV and work of separation 1.96 J/m², with a bare work function of 2.01 eV for LaRh₂ and Rh–La nearest across (its joined cell's furthest atom, of La, moved 2.04 Å; less sure, for a rearranged joined cell, a slab that may have changed form and an unsettled relaxation)"], "bonding": "shortest distance across 2.38 Å (Rh–La, the film's atom first); contacts within 1.17 times their covalent radii and 0.7 Å of both atoms' shortest: Rh–La 17.3 per nm² at 2.38–3.17 Å, La–La 10.9 per nm² at 3.37–3.56 Å", "structure": {"cell_A": [[11.251, 0.0, 0.0], [-5.625, 9.743, 0.0], [0.0, 0.0, 35.84]], "symbols": "La La La La La La La La La La La La La La La La La La La La La La La La La La La La La La La La La La La La La Rh Rh Rh La Rh La Rh Rh Rh La Rh La Rh Rh Rh La Rh La Rh Rh Rh La Rh La Rh Rh Rh La Rh La Rh Rh Rh La Rh La Rh Rh Rh La Rh La Rh Rh Rh La Rh La Rh Rh Rh La Rh La Rh Rh Rh La Rh La Rh Rh Rh La Rh La Rh Rh Rh La Rh", "substrate_atoms": 36, "positions_from_the_learned_potential_A": [[0.0, 2.16, 6.64], [-5.61, 9.73, 9.41], [1.75, 1.0, 12.51], [1.48, 0.03, 17.04], [-1.87, 5.41, 6.64], [-1.86, 3.24, 9.41], [-0.06, 4.35, 12.57], [-1.27, 4.69, 16.73], [-3.75, 8.65, 6.64], [-3.74, 6.48, 9.41], [-1.55, 7.8, 12.34], [-3.65, 6.89, 14.91], [3.75, 2.16, 6.64], [-1.86, 9.73, 9.41], [6.36, 1.13, 12.47], [4.31, 0.7, 14.93], [1.88, 5.41, 6.64], [1.89, 3.24, 9.41], [3.79, 4.27, 12.6], [1.77, 3.22, 14.74], [0.0, 8.65, 6.64], [0.01, 6.48, 9.41], [2.27, 7.74, 11.93], [1.3, 6.99, 14.92], [7.5, 2.16, 6.64], [1.89, 9.73, 9.41], [9.67, 1.18, 14.7], [7.08, 0.05, 17.15], [5.63, 5.41, 6.64], [5.64, 3.24, 9.41], [7.76, 4.5, 12.17], [6.48, 3.42, 14.73], [3.75, 8.65, 6.64], [3.76, 6.48, 9.41], [5.37, 7.54, 12.67], [4.29, 4.84, 16.88], [1.51, 9.7, 29.2], [-2.74, 7.24, 27.86], [-1.31, 9.72, 27.86], [0.12, 7.25, 27.86], [1.49, 9.69, 26.07], [-1.32, 8.07, 25.82], [4.31, 1.57, 25.3], [0.1, 8.88, 23.65], [7.13, 1.58, 23.65], [-2.72, 8.89, 23.64], [4.3, 1.57, 21.95], [1.51, 9.69, 21.5], [-1.31, 8.07, 21.19], [8.57, 0.75, 19.36], [1.52, 8.05, 19.37], [5.69, 0.77, 19.39], [-1.33, 7.95, 18.0], [9.96, 1.61, 17.08], [-4.11, 9.7, 29.2], [2.88, 7.24, 27.86], [4.32, 9.72, 27.86], [5.75, 7.25, 27.86], [-4.13, 9.69, 26.07], [4.31, 8.07, 25.82], [9.93, 1.57, 25.3], [5.73, 8.88, 23.65], [1.5, 1.58, 23.65], [2.9, 8.89, 23.64], [9.94, 1.56, 21.94], [-4.14, 9.69, 21.49], [4.33, 8.07, 21.11], [2.93, 0.74, 19.39], [-4.14, 8.05, 19.36], [0.07, 0.73, 19.35], [4.32, 8.06, 17.79], [4.29, 1.7, 17.15], [4.33, 4.83, 29.2], [0.07, 2.37, 27.86], [1.5, 4.85, 27.86], [2.93, 2.38, 27.86], [4.31, 4.82, 26.07], [1.5, 3.2, 25.82], [1.49, 6.44, 25.3], [2.91, 4.0, 23.65], [4.31, 6.45, 23.65], [0.09, 4.01, 23.64], [1.52, 6.48, 21.95], [4.32, 4.84, 21.51], [1.5, 3.21, 21.31], [5.7, 5.66, 19.39], [4.33, 3.2, 19.44], [2.95, 5.67, 19.38], [1.51, 3.23, 18.21], [7.14, 6.35, 17.19], [-1.3, 4.83, 29.2], [5.7, 2.37, 27.86], [7.13, 4.85, 27.86], [8.56, 2.38, 27.86], [-1.32, 4.82, 26.07], [7.12, 3.2, 25.82], [7.12, 6.44, 25.3], [8.54, 4.0, 23.65], [-1.31, 6.45, 23.65], [5.72, 4.01, 23.64], [7.12, 6.46, 21.96], [-1.31, 4.81, 21.5], [7.13, 3.2, 21.26], [0.09, 5.63, 19.39], [-1.31, 3.2, 19.36], [-2.69, 5.64, 19.39], [7.16, 3.27, 18.13], [1.5, 6.36, 17.19]], "relaxed_positions_A": [[0.0, 2.16, 6.64], [-5.61, 9.73, 9.41], [1.79, 0.98, 12.53], [1.43, 0.06, 17.13], [-1.87, 5.41, 6.64], [-1.86, 3.24, 9.41], [-0.17, 4.32, 12.53], [-1.35, 4.67, 16.84], [-3.75, 8.65, 6.64], [-3.74, 6.48, 9.41], [-1.62, 7.82, 12.42], [-3.94, 6.88, 14.94], [3.75, 2.16, 6.64], [-1.86, 9.73, 9.41], [6.46, 1.16, 12.47], [4.26, 0.69, 14.95], [1.88, 5.41, 6.64], [1.89, 3.24, 9.41], [3.87, 4.36, 12.6], [1.78, 3.27, 14.76], [0.0, 8.65, 6.64], [0.01, 6.48, 9.41], [1.99, 7.55, 11.96], [1.26, 6.95, 15.01], [7.5, 2.16, 6.64], [1.89, 9.73, 9.41], [9.79, 1.1, 14.73], [7.08, 0.04, 17.22], [5.63, 5.41, 6.64], [5.64, 3.24, 9.41], [7.69, 4.5, 12.22], [6.54, 3.31, 14.88], [3.75, 8.65, 6.64], [3.76, 6.48, 9.41], [5.34, 7.74, 12.31], [4.24, 4.84, 17.01], [1.5, 9.67, 29.3], [-2.76, 7.22, 27.97], [-1.32, 9.7, 27.96], [0.1, 7.22, 27.96], [1.48, 9.67, 26.18], [-1.33, 8.04, 25.93], [4.29, 1.55, 25.41], [0.08, 8.85, 23.76], [7.11, 1.55, 23.75], [-2.74, 8.86, 23.75], [4.29, 1.53, 22.1], [1.48, 9.67, 21.59], [-1.34, 8.04, 21.26], [8.53, 0.73, 19.44], [1.47, 8.02, 19.46], [5.65, 0.73, 19.46], [-1.38, 7.95, 18.07], [9.92, 1.61, 17.17], [-4.13, 9.67, 29.3], [2.87, 7.22, 27.97], [4.3, 9.7, 27.96], [5.73, 7.22, 27.96], [-4.15, 9.67, 26.18], [4.29, 8.04, 25.93], [9.91, 1.55, 25.41], [5.71, 8.85, 23.76], [1.48, 1.55, 23.75], [2.89, 8.86, 23.75], [9.92, 1.53, 22.09], [-4.16, 9.66, 21.58], [4.3, 8.04, 21.25], [2.9, 0.73, 19.45], [-4.16, 8.03, 19.42], [0.05, 0.73, 19.44], [4.29, 8.04, 18.03], [4.29, 1.68, 17.22], [4.31, 4.8, 29.3], [0.05, 2.34, 27.97], [1.49, 4.83, 27.96], [2.92, 2.35, 27.96], [4.29, 4.79, 26.18], [1.48, 3.17, 25.93], [1.48, 6.42, 25.41], [2.9, 3.98, 23.76], [4.3, 6.42, 23.75], [0.07, 3.99, 23.75], [1.48, 6.44, 22.1], [4.29, 4.8, 21.61], [1.48, 3.17, 21.38], [5.66, 5.65, 19.48], [4.28, 3.17, 19.51], [2.89, 5.65, 19.5], [1.46, 3.24, 18.31], [7.09, 6.3, 17.25], [-1.32, 4.8, 29.3], [5.68, 2.34, 27.97], [7.11, 4.83, 27.96], [8.54, 2.35, 27.96], [-1.34, 4.79, 26.18], [7.1, 3.17, 25.93], [7.1, 6.42, 25.41], [8.52, 3.98, 23.76], [-1.33, 6.42, 23.75], [5.7, 3.99, 23.75], [7.11, 6.43, 22.09], [-1.35, 4.79, 21.59], [7.11, 3.16, 21.38], [0.03, 5.63, 19.47], [-1.34, 3.17, 19.47], [-2.73, 5.63, 19.47], [7.11, 3.26, 18.31], [1.46, 6.32, 17.29]], "largest_force_eV_per_A": 0.063}, "notes_on_the_results": {"warnings": ["The joined cell has rearranged, moving an atom of La in La by 2.3 Å, and another search could end elsewhere.", "The crystals have begun to react or mix, and the values include that. These atoms have lost at least half of their shortest bonds to their own crystal, and are bonded to the other: 1 La of La (from La to Rh).", "In the joined cell, through much of the slab of La, some distances between neighbours have changed by about 0.7 Å beyond any strain, so it may no longer have the structure that is named."]}, "run_times": ["structure search with the learned potential PET-MAD and D3 (108 atoms): 351 s on 16 vCPUs (AMD EPYC).", "r²SCAN+rVV10 relaxation of a slab in our DFT code, 6 runs (36 to 108 atoms): 330 to 4,469 s each on 16 vCPUs (AMD EPYC, Intel Xeon).", "r²SCAN+rVV10 single point of a slab in our DFT code, 5 runs (36 to 108 atoms): 172 to 5,298 s each on 16 vCPUs (AMD EPYC, Intel Xeon).", "r²SCAN+rVV10 relaxation of a slab in our DFT code (72 atoms): 969 s on 16 vCPUs (AMD EPYC)."]}